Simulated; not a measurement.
{"formula": "ZnNiFeF6", "space_group": "P4_2nm", "property": "effective masses", "method": {"name": "r²SCAN+U without spin–orbit coupling or phonons, as the bare bands' conductivity masses, averaged over each edge's carriers at 300 K", "program": "The DFT code and BoltzTraP2 26.3.1"}, "notes": ["A carrier's mass is the harmonic mean over directions.", "The distance to the next band is the least at one k-point, among the states within 0.1 eV of the edge.", "A density-of-states mass is that of one band with both spins which would hold as many carriers.", "The moments are held in their order, which a real crystal may have lost at 300 K. Another order, even of nearly the same energy, can halve or double a heavy mass.", "These masses can depend strongly on the U, and with the same U two codes differed by a quarter in one of our tests. Real carriers in such a crystal may hop as small polarons, which are left out.", "The remaining notes are on the crystal's structure and ground state.", "In our tests on five chlorides and bromides, the gap in r²SCAN with a U was up to 1.5 eV too narrow. We have tested no fluoride, whose gap may be several eV too narrow.", "r²SCAN+U can choose the wrong magnetic order, or give one to a crystal that really has none."], "caution": "Some of these results are doubtful; see the notes after them.", "structure": {"cell": {"a": 4.691, "c": 9.511}, "sites": [["Zn", "2a", 0, 0, 0], ["Ni", "2a", 0, 0, 0.3345], ["Fe", "2a", 0, 0, 0.6676], ["F", "4c", 0.1947, 0.1947, 0.1688], ["F", "4c", 0.1981, 0.1981, 0.4953], ["F", "4c", 0.2002, 0.2002, 0.8382]], "relaxed_in": "r²SCAN+U (U = 2.4 eV on Ni and 2.5 eV on Fe)", "starting_structure": "a calculated one from the Alexandria database"}, "values": {"electron_mass_mₑ": 0.5, "electron_masses_by_direction_mₑ": {"in the ab plane": 0.52, "along c": 0.47}, "electron_density_of_states_mass_mₑ": 0.31, "effective_density_of_conduction_states_at_300_K_per_cm3": 4.3e+18, "conduction_bottom_at": "Γ", "distance_to_the_next_conduction_band_of_its_spin_eV": 0.37, "distance_to_the_conduction_bottom_of_the_other_spin_eV": 0.16, "hole_mass_mₑ": 20, "hole_masses_by_direction_mₑ": {"in the ab plane": 38, "along c": 10}, "hole_density_of_states_mass_mₑ": 9.3, "effective_density_of_valence_states_at_300_K_per_cm3": 7.1e+20, "valence_top_at": "Γ", "distance_to_the_next_valence_band_of_its_spin_eV": 0.0, "distance_to_the_valence_top_of_the_other_spin_eV": 1.8}, "ground_state": {"method": "r²SCAN+U", "program": "dft", "energy_above_hull_meV_per_atom": 4, "magnetic_order": "ferrimagnetic", "kind_of_order_is_decided_in_this_method": false}, "notes_on_the_results": {"notes": ["The remaining notes are on the crystal's structure and ground state.", "The magnetic order is undecided, since the lowest states are too close to rank with confidence.", "The gap depends on the order: in r²SCAN+U and on the same k-points, another state, with opposed spins and no net moment, has a gap that is 0.14 eV wider."], "on_the_method": {"known_error": "We have no test on magnets or on bands as narrow as its holes', whose masses depend strongly on the functional and the U, and whose real carriers often hop as small polarons."}}, "run_times": {"this_property": ["r²SCAN+U single point with band energies, 5 runs (18 atoms, 192 k-points, spin-polarised): from 23 s (bands at 40 k-points) to 75 s (bands at 320 k-points) on 16 vCPUs (AMD EPYC), summing to 3.9 min.", "BoltzTraP2, band interpolation and Boltzmann transport (18 atoms, 7 bands, 157 irreducible k-points): 5 s on 4 vCPUs (Intel Xeon).", "Together these used 62 vCPU-minutes."]}}